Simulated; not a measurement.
{"formula": "Li3BO3", "space_group": "P2_1/c", "property": "band gap under pressure", "method": {"name": "r²SCAN, from cells of slightly less and more volume with the shape and atoms relaxed, at 0 K", "program": "dft", "known_error": "In our tests of r²SCAN on nine mostly stiff crystals without moments, the gap's dE/d ln V was on average 1.0 eV from the measured one and its dE/dP 7 meV per GPa, though a soft crystal's error per GPa can be many times that."}, "notes": ["The remaining notes are on the crystal's structure and ground state.", "The gap in r²SCAN is typically 20 to 30% too narrow, by our tests."], "values": {"gap_slope_with_pressure_meV_per_GPa": 92.8, "gap_slope_with_log_volume_eV": -7.17, "least_direct_gap_slope_with_log_volume_eV": -7.19, "hydrostatic_bulk_modulus_GPa": 77.2}, "structure": {"cell": {"a": 3.24, "b": 9.143, "c": 8.272, "beta": 101}, "sites": [["Li", "4e", 0.0087, 0.2324, 0.4826], ["Li", "4e", 0.2239, 0.0231, 0.8879], ["Li", "4e", 0.4076, 0.5729, 0.8671], ["B", "4e", 0.302, 0.1861, 0.2458], ["O", "4e", 0.1363, 0.1736, 0.7215], ["O", "4e", 0.2725, 0.0935, 0.1118], ["O", "4e", 0.4728, 0.1375, 0.4015]], "relaxed_in": "r²SCAN", "starting_structure": "a measured one from the Crystallography Open Database"}, "ground_state": {"method": "r²SCAN", "program": "dft", "energy_above_hull_meV_per_atom": 0, "band_gap_eV": 6.13, "magnetic_order": "none"}, "notes_on_the_results": {"notes": ["With 2% less and more volume (steps of 0.02 in ln V), and the shape and atoms relaxed, the pressure changes by +1.61 and −1.48 GPa, which is a bulk modulus of 77.2 GPa. Each 1% of volume changes a by 0.53%, b by 0.22% and c by 0.29%, and the angles too.", "The r²SCAN gap changes by +145 meV when squeezed and by −142 meV when stretched, so dE/d ln V is −7.17 eV and dE/dP is 92.8 meV per GPa.", "The least direct gap changes by +146 meV when squeezed and by −142 meV when stretched, so its dE/d ln V is −7.19 eV and its dE/dP is 93.2 meV per GPa."]}, "run_times": {"this_property": ["r²SCAN relaxation in a fixed cell, 7 runs (28 atoms, 180 k-points): from 13 s (2 steps) to 27 s (5 steps) on 16 vCPUs (AMD EPYC), summing to 2.2 min.", "r²SCAN single point with band energies, 3 runs (28 atoms, 48 k-points, bands at 69 k-points): 9 to 10 s each on 16 vCPUs (AMD EPYC), summing to 28 s.", "Together these used 43 vCPU-minutes."]}}